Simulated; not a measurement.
{"material": "amorphous C₃₁N₂₈Si₂₄H₁₇ at 2.138 g/cm³", "nominal_atomic_percent": {"C": 31.0, "H": 17.0, "N": 28.0, "Si": 24.0}, "how_its_cells_were_made": "Learned potentials (NEPs) cooled 6 melts of about 113 atoms (starting temperature 3700 to 4000 K) at 8.5 to 35 K/ps, at the stated density. Of several coolings of each, the amorphous one of lowest energy was annealed by the learned potential PET-MAD. The amorphous ones were 6 from NEP89. VASP, in r²SCAN+rVV10 without spin, then relaxed each glass's atoms at 0 K. Springs hindered gas molecules from forming while it was hot. The density is an input. So fast a quench leaves far more dangling bonds than a real film has, and the composition may really crystallise or unmix.", "cell": "Number 4 of 6. One cell's values scatter about the glass's.", "atoms_in_the_cell": {"C": 35, "H": 19, "N": 31, "Si": 27}, "structure": {"method": "A learned potential's quench, last relaxed in r²SCAN+rVV10 by our DFT code.", "cubic_cell_side_angstrom": 10.822, "positions_angstrom": {"C": [[2.81, 6.08, 5.49], [4.02, 6.39, 10.53], [2.8, 7.29, 10.15], [1.75, 1.94, 4.3], [7.64, 9.07, 0.86], [7.05, 7.24, 8.55], [1.25, 8.94, 4.76], [10.38, 3.23, 4.25], [8.63, 9.11, 8.25], [6.15, 3.03, 10.32], [10.72, 9.01, 5.07], [4.06, 1.07, 7.88], [10.61, 0.62, 4.67], [3.88, 1.82, 8.93], [3.52, 7.39, 2.96], [6.72, 5.78, 8.98], [3.84, 8.52, 2.31], [7.36, 5.25, 10.37], [6.68, 4.05, 0.22], [9.86, 7.85, 5.4], [4.15, 0.5, 6.71], [1.96, 10.24, 4.82], [1.52, 6.77, 10.62], [0.8, 7.4, 0.76], [9.38, 7.06, 9.46], [8.38, 7.84, 8.71], [4.82, 10.21, 10.29], [10.02, 10.25, 5.02], [7.83, 9.87, 7.31], [1.21, 0.65, 4.6], [3.24, 2.09, 4.25], [7.28, 4.81, 7.86], [9.75, 1.84, 4.41], [10.46, 1.06, 0.83], [0.96, 3.15, 4.12]], "H": [[0.35, 1.22, 0.01], [7.38, 6.08, 0.25], [3.34, 9.46, 2.53], [6.35, 7.93, 9.03], [0.58, 6.7, 7.78], [1.23, 8.36, 1.08], [6.35, 3.07, 9.25], [1.59, 9.51, 7.78], [6.79, 7.32, 7.5], [10.38, 7.43, 9.27], [8.13, 0.11, 7.24], [8.89, 1.83, 5.1], [4.63, 8.58, 1.57], [8.95, 10.23, 5.21], [9.25, 7.27, 10.53], [4.8, 7.06, 0.09], [10.41, 6.9, 5.44], [9.56, 9.59, 8.55], [9.39, 7.98, 6.38]], "N": [[4.63, 4.42, 7.99], [5.15, 3.19, 5.59], [5.1, 0.27, 0.31], [1.35, 4.08, 1.42], [8.26, 5.86, 4.17], [4.32, 7.12, 7.9], [0.93, 6.21, 3.35], [3.56, 2.56, 0.93], [10.42, 4.41, 10.15], [4.45, 8.64, 5.59], [5.64, 2.39, 2.56], [2.46, 3.63, 6.72], [9.42, 8.14, 2.61], [7.99, 3.37, 2.95], [2.34, 4.11, 9.6], [0.88, 5.74, 7.92], [5.66, 5.93, 5.7], [5.69, 0.17, 4.37], [8.5, 4.45, 7.95], [6.74, 8.44, 0.5], [10.2, 10.66, 1.17], [4.57, 9.42, 9.44], [3.39, 4.39, 3.18], [5.9, 5.38, 2.82], [9.76, 5.17, 1.97], [9.95, 2.22, 1.37], [6.95, 9.38, 6.53], [6.87, 8.01, 4.19], [7.91, 0.44, 2.51], [3.79, 5.39, 0.77], [2.48, 9.09, 7.54]], "Si": [[6.02, 9.26, 5.14], [6.55, 6.23, 4.23], [10.52, 3.94, 0.98], [3.25, 3.44, 8.27], [4.24, 5.75, 2.39], [3.48, 3.79, 5.12], [10.56, 6.77, 2.1], [3.37, 8.28, 8.78], [1.58, 4.57, 3.07], [1.05, 5.26, 9.61], [6.57, 3.89, 2.13], [3.23, 9.82, 6.12], [5.77, 4.43, 6.67], [2.09, 7.25, 4.2], [9.16, 4.53, 3.5], [3.91, 2.68, 2.63], [4.72, 1.88, 10.63], [6.34, 0.87, 2.99], [8.6, 7.59, 4.08], [4.67, 1.45, 5.25], [9.03, 5.17, 9.49], [8.97, 9.78, 1.93], [4.86, 5.84, 8.93], [4.33, 6.99, 6.2], [2.77, 4.02, 0.44], [1.87, 5.2, 6.68], [8.89, 1.9, 2.75]]}}, "density": {"method": "It's an input.", "g_per_cm3": 2.14}, "pressure": {"method": "The static pressure at that density, in r²SCAN+rVV10 by our DFT code.", "known_error": "It was within 1.5 GPa of VASP's in 19 films. It depends on the quench, and isn't a prediction of a deposited film's stress.", "gpa": -3.4}, "thermal_conductivity": {"method": "Calculated by the harmonic theory of Allen and Feldman, in r²SCAN+rVV10 without spin, by our plane-wave PAW DFT code. That relaxed the cell's atoms again at its volume, to 0.003 eV/Å, and found its force constants by perturbation theory, at 500 eV and the k-point (¼, ¼, ¼). They were interpolated to 4×4×4 wavevectors. The long-ranged forces of the Born charges are left out in this cell, where the filled and empty levels at that k-point, which may be a defect's, lie within 0.5 eV, and the levels there are smeared by 0.05 eV. A mode's diffusivity sums its couplings to the others by the heat flux, and we gave that sum's delta function a Gaussian's standard deviation of 1.9 meV, which is four spacings of the lower half of the modes. The modes have Bose–Einstein statistics, and the structure is frozen at every temperature. Anharmonicity, the long free paths of sound waves, any electrons' heat and a film's interfaces are left out.", "known_error": "It failed its check, and can read far too low. For 17 films of silicon nitride, silicon and carbon at room temperature, it gave a median 0.7 of the measured value, and 0.4 to 1.0 for eight in ten. It told them apart no better than one constant does. Hydrogenated silicon came out at a third of the measured value, and a bulk diamond-like carbon at under a tenth. Three carbon films read 0.8 to 1.5 at room temperature, and 0.4 to 0.9 at 100 K.", "at_300_k_w_per_m_k": 0.871, "along_x_y_and_z_at_300_k_w_per_m_k": [0.849, 0.951, 0.812], "by_temperature_w_per_m_k": {"100 K": 0.356, "150 K": 0.553, "200 K": 0.696, "250 K": 0.798, "300 K": 0.871, "400 K": 0.963, "500 K": 1.02, "600 K": 1.05}}, "run_times": ["r²SCAN+rVV10 relaxation, perturbation theory and Allen–Feldman sums in our DFT code (112 atoms): 677 s on 16 vCPUs (AMD EPYC)."]}